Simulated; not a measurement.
{"formula": "Mg2Al4Si5O18", "space_group": "Cccm", "property": "dielectric response", "method": {"name": "r²SCAN perturbation theory, at 0 K", "program": "dft", "known_error": "In our tests against measurements, in r²SCAN, electronic permittivities of main-group and closed-shell compounds were typically 4% too high (65 crystals), and static ones under 20 were 4% off (85, mostly measured at room temperature)."}, "notes": ["The indices and the reflectance, at normal incidence, hold well below the gap and above the vibrations, and the polarisability is by Clausius and Mossotti's relation. A single permittivity is a mean over directions, and the single index and the reflectance follow from the mean electronic permittivity. The principal indices are listed lowest first, and the birefringence is their spread.", "Tensors have x along a and y in the plane of a and b, and a Born tensor is that of the atom at its site's listed position, with a row for each direction of the field. An element's sites are numbered in the structure's order.", "The listed frequencies are harmonic, at Γ and transverse, with each degenerate set given once. Stability away from Γ wasn't calculated.", "The remaining notes are on the crystal's structure and ground state.", "The gap in r²SCAN is typically 20 to 30% too narrow, by our tests."], "caution": "The crystal's structure or ground state is in some doubt; see the notes after the results.", "structure": {"cell": {"a": 9.721, "b": 17.09, "c": 9.37}, "sites": [["Mg", "8h", 0, 0.1624, 0.25], ["Al", "8k", 0.25, 0.25, 0.25], ["Al", "8l", 0.1916, 0.0508, 0], ["Si", "4a", 0, 0, 0.25], ["Si", "8l", 0.0781, 0.3071, 0], ["Si", "8l", 0.2381, 0.6355, 0], ["O", "8l", 0.0797, 0.6648, 0], ["O", "8l", 0.1851, 0.3774, 0], ["O", "8l", 0.2499, 0.5435, 0], ["O", "16m", 0.0836, 0.0625, 0.1511], ["O", "16m", 0.1028, 0.2524, 0.1413], ["O", "16m", 0.189, 0.1737, 0.3584]], "relaxed_in": "r²SCAN", "starting_structure": "a calculated one from the Materials Project"}, "values": {"static_permittivity": 4.69, "electronic_permittivity": 2.31, "ionic_permittivity": 2.38, "refractive_index": 1.52, "principal_refractive_indices": [1.518, 1.519, 1.521], "birefringence": 0.003, "reflectance_below_the_gap": 0.043, "electronic_polarisability_Å3_per_formula_unit": 28.2, "static_permittivity_tensor": [[4.63, 0, 0], [0, 4.42, 0], [0, 0, 5.03]], "electronic_permittivity_tensor": [[2.31, 0, 0], [0, 2.31, 0], [0, 0, 2.3]], "born_charges_e": [{"site": "Mg", "mean": 2.07, "tensor": [[2.12, 0, 0.07], [0, 2.23, 0], [0.07, 0, 1.86]]}, {"site": "Al1", "mean": 2.6, "tensor": [[2.57, 0.21, 0], [0.22, 2.27, 0], [0, 0, 2.97]]}, {"site": "Al2", "mean": 2.78, "tensor": [[2.57, 0.25, 0], [0.35, 3.14, 0], [0, 0, 2.62]]}, {"site": "Si1", "mean": 2.94, "tensor": [[2.43, 0, 0], [0, 3.22, 0], [0, 0, 3.18]]}, {"site": "Si2", "mean": 3.24, "tensor": [[3.8, 0, 0], [0.12, 2.85, 0], [0, 0, 3.06]]}, {"site": "Si3", "mean": 3.21, "tensor": [[3.2, -0.53, 0], [-0.29, 3.39, 0], [0, 0, 3.05]]}, {"site": "O1", "mean": -1.79, "tensor": [[-3.11, 0.63, 0], [0.55, -1.19, 0], [0, 0, -1.07]]}, {"site": "O2", "mean": -1.72, "tensor": [[-1.92, -0.88, 0], [-0.88, -2.08, 0], [0, 0, -1.16]]}, {"site": "O3", "mean": -1.68, "tensor": [[-1.2, 0.47, 0], [0.34, -2.72, 0], [0, 0, -1.12]]}, {"site": "O4", "mean": -1.68, "tensor": [[-1.44, -0.22, 0.5], [-0.19, -1.73, 0.13], [0.57, 0.16, -1.87]]}, {"site": "O5", "mean": -1.71, "tensor": [[-1.68, -0.03, -0.28], [-0.01, -1.43, 0.48], [-0.28, 0.54, -2.02]]}, {"site": "O6", "mean": -1.7, "tensor": [[-1.5, -0.08, -0.33], [-0.12, -1.59, 0.45], [-0.33, 0.51, -2.0]]}], "infrared_active_frequencies_cm-1": [104, 123, 156, 164, 167, 168, 171, 188, 189, 189, 198, 241, 244, 247, 248, 258, 264, 290, 297, 321, 332, 337, 340, 358, 360, 364, 366, 377, 399, 400, 413, 426, 441, 478, 480, 485, 497, 500, 528, 565, 575, 577, 596, 623, 661, 678, 705, 707, 749, 767, 770, 827, 904, 908, 936, 955, 961, 973, 1006, 1016, 1032, 1141, 1146, 1163, 1169, 1178, 1181], "permittivity_that_each_adds": [0.0, 0.0, 0.0, 0.01, 0.01, 0.06, 0.01, 0.0, 0.07, 0.01, 0.01, 0.0, 0.01, 0.1, 0.01, 0.0, 0.0, 0.01, 0.01, 0.01, 0.01, 0.0, 0.04, 0.0, 0.0, 0.0, 0.37, 0.06, 0.0, 0.01, 0.23, 0.26, 0.17, 0.07, 0.02, 0.01, 0.0, 0.0, 0.0, 0.01, 0.0, 0.03, 0.0, 0.04, 0.0, 0.02, 0.0, 0.0, 0.02, 0.04, 0.07, 0.0, 0.18, 0.02, 0.06, 0.08, 0.08, 0.0, 0.0, 0.0, 0.01, 0.0, 0.04, 0.01, 0.02, 0.04, 0.01], "other_optical_frequencies_cm-1": [91, 93, 108, 108, 121, 121, 123, 129, 156, 157, 162, 172, 181, 182, 184, 190, 191, 196, 210, 215, 215, 239, 239, 241, 246, 258, 259, 260, 260, 269, 280, 291, 293, 294, 298, 298, 305, 307, 322, 323, 329, 337, 351, 360, 363, 367, 380, 387, 395, 415, 426, 453, 455, 456, 461, 468, 468, 476, 487, 487, 488, 525, 538, 552, 562, 574, 577, 595, 616, 625, 625, 650, 655, 669, 691, 696, 715, 720, 723, 743, 745, 759, 805, 897, 902, 903, 905, 923, 954, 971, 974, 980, 981, 982, 1003, 1012, 1022, 1059, 1119, 1120, 1168, 1173, 1194, 1200], "highest_polar_longitudinal_frequency_cm-1": 1240}, "measured": ["Measured: refractive index 1.5 (cordierite).", "Measured: refractive index 1.54 (cordierite, at 589 nm).", "Measured: refractive index 1.54 (cordierite, approximate mean index).", "Measured: size of the birefringence 0.011 (cordierite, single crystal, at 589 nm).", "Measured: static permittivity 4.5 (cordierite, ceramic).", "Measured: static permittivity 4.5 (cordierite, ceramic, approximate, microwave frequency).", "Measured: static permittivity 5 (cordierite, ceramic)."], "ground_state": {"method": "r²SCAN", "program": "dft", "energy_above_hull_meV_per_atom": 0, "magnetic_order": "none"}, "notes_on_the_results": {"notes": ["Of the 2.38 that the ions add to the mean permittivity, 0.37 comes from the vibration at 366 cm⁻¹ (kinetic energy 68% O and 25% Al), 0.26 from that at 426 cm⁻¹ (49% O, 19% Si, 17% Mg and 14% Al) and 0.23 from that at 413 cm⁻¹ (41% O, 21% Mg, 19% Al and 19% Si). The polar vibrations' mean frequency, weighted by what each adds and taken over inverse squares, is 411 cm⁻¹. That leaves out those under 189 cm⁻¹, which together add only 0.09.", "The lowest optical vibration's kinetic energy is 68% O, 17% Si and 15% Al, and the highest one's 77% O and 21% Si.", "The structure's symmetry forbids piezoelectricity.", "The remaining notes are on the crystal's structure and ground state.", "Learned potentials relaxed some other structures of this formula and put them higher, and DFT didn't calculate them, so one may still be lower."]}, "run_times": {"this_property": ["r²SCAN DFPT Γ-point phonons, permittivity and Born charges with their ground state (58 atoms, 16 k-points, further k-points of its own for the field's response): 4.8 min on 16 vCPUs (AMD EPYC)."]}}